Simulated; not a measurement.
{"formula": "ScVO4", "space_group": "I4_1/a", "property": "a calculation that gave no result", "of": {"calculation": "a search for hops in a learned potential", "settings": {"ion": "O", "by": "vacancy"}}, "method": {"name": "a search for hops in a learned potential, for the crystal as relaxed in r²SCAN", "program": "UPET 0.3.1, and the DFT code"}, "notes": ["The remaining notes are on the crystal's structure and ground state.", "In our tests on thirteen oxides of pentavalent V, the gap in r²SCAN was from 13% narrower than the measured one to 30% wider, and more often wider."], "structure": {"origin_choice": 2, "cell": {"a": 4.851, "c": 10.621}, "sites": [["Sc", "4a", 0, 0.25, 0.125], ["V", "4b", 0, 0.25, 0.625], ["O", "16f", 0.1617, 0.0111, 0.2928]], "relaxed_in": "r²SCAN", "starting_structure": "a calculated one from the Open Quantum Materials Database"}, "ground_state": {"method": "r²SCAN", "program": "dft", "energy_above_hull_meV_per_atom": 24, "magnetic_order": "none"}, "notes_on_the_results": {"notes": ["No barrier is given for O by vacancies, since in the learned potential PET-MAD the defect relaxes in ways that differ by 0.63 eV on like sites. So DFT had no sound path to calculate. The search ran in the learned potential PET-MAD, in a supercell of 96 atoms that repeats every 9.7 Å, with the crystal's lattice held. The vacancy and its saddles were then relaxed again in a cell of 192 atoms (12.6 Å), whose energies are given. The potential has no notion of charge. Energies are counted from the vacancy's lowest form. The lowest hops are one of 2.74 Å, with its saddle at 0.79 eV; one of 2.59 Å in the ac plane, at 0.84 eV; one of 2.82 Å, at 1.01 eV; one of 2.98 Å in the ab plane, at 1.23 eV; one of 2.72 Å, at 1.37 eV. Of 9 candidate hops, 6 were followed to a saddle. As the potential relaxes them, without DFT, the hops that it followed to a saddle cross the crystal in all three directions at 0.84 eV, which fails a check and may be far off. That figure doesn't count as a value. Every barrier, place, length and energy here, but the perfect crystal's, comes from structures that the learned potential relaxed and DFT didn't. Within one search, any second potential only recalculates the energies, with no atom moved, and its figures aren't given here.", "The remaining notes are on the crystal's structure and ground state.", "The crystal lies 24 meV per atom above another structure of this formula, a measured one (COD 4501809) in space group I4_1/amd."]}, "run_times": {"this_calculation": ["The learned potential PET-MAD, relaxations and nudged elastic bands for a vacancy's hops, then single points of the smaller cell in PET-OMat (95 atoms, at least 6 paths, minima and saddles relaxed again with 191 atoms): 27 min on 16 vCPUs (AMD EPYC)."]}}